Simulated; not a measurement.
{"formula": "Y5Rh2", "space_group": "C2/c", "property": "relaxed structure and formation energy", "method": {"name": "r²SCAN", "program": "dft", "known_error": "On alloys and other crystals with few anions or none in our tests, it missed measured formation enthalpies by 0.05 eV per atom and volumes by 1.5% on average. Its competing phases and elements may have used any of our builds. Put on one zero, their energies agreed within 0.13 meV per atom in nine of ten, but about one magnetic run in fifty ended in another state."}, "notes": ["A learned potential took the relaxation's first steps, and DFT finished it. No distortion of lower symmetry was looked for, except any that an order of spins or orbitals brings, so the crystal may be unstable against one.", "The hull is built from a list of measured and predicted phases of these elements, in the same method. Most of those were relaxed by a learned potential and then loosely by DFT, which in a few left the potential's cell as it was.", "In our tests the cohesive energies of 22 transition metals missed by 0.4 eV per atom on average, and a compound carries its elements' errors in proportion.", "The states at the Fermi level are averaged over about 0.1 eV.", "A label such as Y1 counts that element's sites, in the structure's order.", "The formation energy is relative to hcp Y (ferromagnetic in r²SCAN, unlike the real metal; the moments lower that metal by about 40 meV per Y atom) and fcc Rh.", "Our list of phases has no other structure of this formula, so none was compared."], "caution": "Some of these results are doubtful; see the notes after them.", "structure": {"cell": {"a": 16.158, "b": 6.462, "c": 7.15, "beta": 96.92}, "sites": [["Y", "4e", 0, 0.0724, 0.25], ["Y", "8f", 0.0943, 0.3896, 0.9147], ["Y", "8f", 0.2173, 0.0666, 0.3162], ["Rh", "8f", 0.1109, 0.2114, 0.5737]], "relaxed_in": "r²SCAN", "before_relaxation": {"source": "a calculated one from the Open Quantum Materials Database", "space_group": "C2/c", "cell": {"a": 16.131, "b": 6.438, "c": 7.173, "beta": 97.2}, "sites": [["Y", "4e", 0, 0.0741, 0.25], ["Y", "8f", 0.0943, 0.3885, 0.9175], ["Y", "8f", 0.2182, 0.0705, 0.3132], ["Rh", "8f", 0.1111, 0.2088, 0.574]]}}, "values": {"formation_energy_eV_per_atom": -0.587, "energy_above_hull_meV_per_atom": 0, "cohesive_energy_eV_per_atom": 5.08, "band_gap_eV": 0.0, "states_at_fermi_level_per_eV_per_atom": 1.09, "unenhanced_sommerfeld_coefficient_mJ_per_K2_per_mol_of_atoms": 2.56, "density_g_per_cm3": 5.83, "volume_Å3_per_atom": 26.47, "magnetic_order": "ferromagnetic", "kind_of_order_is_decided_in_this_method": false, "net_moment_μB_per_formula_unit": 0.29, "dimensions_of_bonding": 3, "is_polar": false, "nearest_neighbours_Å": {"Y–Rh": 2.74}, "neighbours": {"Y1": "4 Rh (2 at 2.89 and 2 at 2.95 Å) and 8 Y (4 at 3.49, 2 at 3.63 and 2 at 3.70 Å)", "Y2": "3 Rh (1 at 2.74, 1 at 2.82 and 1 at 3.52 Å, the nearest two 137° apart) and 7 Y at 3.49 to 3.70 Å", "Y3": "3 Rh (1 at 2.83, 1 at 2.91 and 1 at 3.14 Å) and 9 Y at 3.49 to 3.68 Å", "Rh": "8 Y (7 at 2.74 to 3.14 and 1 at 3.52 Å)"}, "lowest_mixture_of_other_formulas": [{"formula": "Y7Rh3", "space_group": "Pnma", "share_of_atoms": 0.714, "formation_energy_eV_per_atom": -0.613, "structure_is_by_analogy": true}, {"formula": "Y3Rh", "space_group": "Pnma", "share_of_atoms": 0.286, "formation_energy_eV_per_atom": -0.52, "structure_is_from": "the Materials Project"}], "energy_above_that_mixture_meV_per_atom": -1}, "notes_on_the_results": {"notes": ["Its moments are too faint for the states to be ranked, so the kind of order isn't decided.", "The relaxed crystal is itself among the listed phases, one built by analogy with a form of Y₅Ir₂.", "DFT often gives a metal weak moments that the real one lacks, so this one's may not be real."]}, "run_times": {"relaxation_and_ground_state": ["The learned potential PET-MAD, first guess at the structure, which DFT may not use (14 atoms): 16 s on 4 vCPUs (AMD EPYC).", "r²SCAN single point (14 atoms, 30 k-points, spin-polarised): 42 s on 4 vCPUs (AMD EPYC).", "r²SCAN single point, 12 runs (14 atoms): from 8 s (120 k-points, light settings) to 48 s (240 k-points, spin-polarised) on 16 vCPUs (AMD EPYC), summing to 5.3 min.", "r²SCAN relaxation (14 atoms, 120 k-points, spin-polarised, 7 steps): 91 s on 16 vCPUs (AMD EPYC).", "r²SCAN single point with band energies (14 atoms, 240 k-points, bands at 172 k-points, spin-polarised): 84 s on 16 vCPUs (AMD EPYC).", "Together these used 2.3 vCPU-hours."]}}